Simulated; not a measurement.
{"material": "amorphous Si₅₃B₂₃Ge₁₅Zr₉ oxide", "family": "silicate glasses and oxynitrides", "design": {"base": "Si", "second": "Zr", "second_percent": 9, "third": "B", "third_percent": 23, "fourth": "Ge", "fourth_percent": 15, "nitrogen": 0}, "nominal_atomic_percent": {"B": 7.97, "Ge": 5.2, "O": 65.34, "Si": 18.37, "Zr": 3.12}, "method": "One cell of this glass, which learned potentials quenched from the melt and DFT then relaxed. One cell's values scatter about the glass's. Springs kept the hot anions from pairing. So fast a quench leaves more disorder than a real glass has, and the composition may really crystallise or unmix. VASP then calculated the cells in r²SCAN+rVV10 at one k-point, without spin. A cell counts as relaxed if no force is over 0.15 eV/Å. A learned potential proposes how the ions follow a strain or a field, and directions in which it slides are pinned. That can leave one cell's modulus a fifth too high. The moduli are Voigt's averages, an upper bound. Neighbours are counted within 1.32 times the cation's usual distance to its three nearest anions, and their means are over the cations. The mean bond length averages each kind of bond's median. The formation energy is from the elements' crystals and molecules, whose runs had their own cutoff and k-meshes, with no correction. The electrons' responses are plain r²SCAN's. The spectrum is of independent electrons on a finer mesh, with the empty bands raised by HSE06's shift. Tauc's line is fitted where α is 30,000 to 200,000 per cm, and no gap is given where it ends well below the cells' lowest transitions. The index is at 633 nm, from ε∞ in a finite field, with that spectrum's dispersion.", "check_against_measurements": {"summary": "Against measurements on dense films and bulk glasses of oxides and oxynitrides, this method's mean error, and its root-mean-square error in a change, were: density 1% low and 5% (45 cases); Young's modulus 18% low and 21% (29 cases); index 1% high and 3% (34 cases); dielectric constant κ 3% low and 37% (76 cases); Tauc gap 13% low and 23% (31 cases, and 1 with no value). Over amorphous materials of all sorts, they were 1% high and 2% for 50 bond lengths, and 1% high and 13% for 53 coordination numbers. No formation energy or thermal conductivity was compared.", "properties": {"density": {"bar": "met", "least_change_taken_as_resolved": "12%"}, "Young's modulus": {"bar": "missed, with an error in a change of 21% (23% among films), against a bar of 11% and 64% for predicting no change", "least_change_taken_as_resolved": "26%"}, "refractive index": {"bar": "missed, with an error in a change of 4.1% among films, against a bar of 3.5% and 19% for predicting no change", "least_change_taken_as_resolved": "7%"}, "dielectric constant κ": {"bar": "missed, with an error in a change of 37% (45% among films), against a bar of 15% and 90% for predicting no change", "least_change_taken_as_resolved": "57%"}, "Tauc gap": {"bar": "missed, with an error in a change of 23%, against a bar of 9% and 39% for predicting no change", "least_change_taken_as_resolved": "26%"}, "mean bond length": {"bar": "missed, with an error in a change of 2.7% among films, against a bar of 2% and 22% for predicting no change", "least_change_taken_as_resolved": "4%"}, "mean coordination number": {"bar": "missed, with an error in a change of 13% (15% among films), against a bar of 10% and 69% for predicting no change", "least_change_taken_as_resolved": "17%"}}}, "atoms_in_the_cell": {"B": 8, "Ge": 5, "O": 64, "Si": 18, "Zr": 3}, "density_g_per_cm3": 2.86, "youngs_modulus_gpa": 52.55, "mean_coordination": 3.882, "mean_bond_length_angstrom": 1.644, "formation_energy_ev_per_atom": -2.734, "static_dielectric_constant": 5.348, "refractive_index": 1.589, "tauc_gap_ev": 5.815, "bulk_modulus_gpa": 39.463, "shear_modulus_gpa": 20.559, "electronic_dielectric_constant": 2.486, "hse06_gap_between_levels_at_gamma_ev": 6.035, "failures": [], "structure_from_the_learned_potential": {"cubic_cell_side_angstrom": 10.974, "positions_angstrom": {"B": [[1.542, 9.662, 0.767], [10.089, 6.659, 1.234], [10.903, 3.454, 0.527], [10.58, 5.83, 9.796], [10.939, 3.073, 6.857], [2.282, 7.908, 2.462], [10.138, 8.172, 5.069], [0.942, 8.999, 6.674]], "Ge": [[3.648, 9.258, 4.337], [2.455, 3.388, 3.979], [9.382, 1.482, 1.69], [8.364, 7.681, 2.927], [6.168, 10.208, 2.792]], "O": [[2.675, 6.589, 2.471], [0.034, 9.045, 5.653], [4.78, 5.545, 5.882], [7.104, 8.822, 3.286], [2.061, 10.87, 1.125], [10.778, 2.366, 5.672], [0.588, 6.036, 8.89], [8.142, 5.82, 7.439], [10.545, 6.114, 2.435], [3.435, 10.61, 5.382], [7.673, 1.85, 2.018], [9.787, 3.873, 3.605], [6.585, 10.503, 1.149], [7.741, 6.034, 3.177], [4.511, 9.717, 2.904], [0.795, 2.583, 7.832], [9.053, 7.546, 1.294], [0.665, 3.88, 1.608], [5.145, 5.854, 2.915], [6.039, 1.786, 7.832], [6.913, 7.215, 5.676], [6.604, 4.771, 1.06], [10.275, 4.258, 7.009], [3.358, 3.962, 2.566], [1.526, 10.162, 7.087], [0.062, 0.952, 9.724], [8.24, 3.186, 8.044], [2.058, 1.875, 3.26], [4.032, 5.26, 0.567], [9.341, 9.847, 9.433], [8.222, 2.164, 4.715], [9.602, 7.095, 5.735], [4.617, 1.615, 1.54], [6.257, 0.718, 3.809], [3.293, 3.439, 5.471], [2.188, 8.596, 3.649], [6.686, 9.832, 8.871], [3.122, 1.242, 7.456], [9.626, 0.032, 0.819], [5.625, 5.903, 9.747], [2.249, 5.503, 6.825], [9.686, 2.882, 0.708], [3.117, 6.729, 8.979], [4.857, 0.34, 9.943], [9.715, 8.414, 3.799], [7.646, 1.479, 9.927], [10.721, 6.312, 0.093], [5.352, 3.211, 10.354], [0.468, 3.513, 10.269], [8.384, 8.618, 7.38], [4.454, 8.036, 5.245], [5.323, 7.372, 7.674], [8.325, 0.446, 7.61], [0.566, 9.558, 10.785], [6.461, 3.607, 3.451], [1.941, 8.456, 1.278], [10.185, 1.348, 3.235], [4.052, 4.014, 7.919], [9.46, 5.12, 9.473], [1.205, 4.632, 4.064], [2.49, 2.075, 10.071], [4.13, 9.875, 7.856], [4.779, 8.497, 9.96], [1.327, 7.844, 7.257]], "Si": [[6.548, 5.062, 2.675], [8.242, 7.196, 6.607], [3.049, 10.711, 6.959], [1.833, 6.527, 8.014], [5.438, 4.754, 10.872], [7.07, 2.102, 3.571], [0.056, 4.665, 2.938], [9.785, 2.445, 4.397], [8.185, 9.937, 8.299], [10.378, 10.606, 10.393], [3.594, 4.644, 6.525], [0.993, 2.232, 9.401], [5.103, 9.884, 9.157], [7.57, 1.737, 8.322], [9.023, 4.587, 7.998], [4.688, 7.089, 9.131], [3.768, 5.478, 2.141], [5.358, 7.04, 6.099]], "Zr": [[2.759, 1.717, 1.36], [6.196, 1.258, 0.292], [4.304, 2.232, 8.674]]}}, "structure_relaxed_by_dft": {"cubic_cell_side_angstrom": 10.936, "positions_angstrom": {"B": [[1.545, 9.616, 0.739], [10.058, 6.639, 1.245], [10.874, 3.45, 0.542], [10.546, 5.808, 9.768], [10.922, 3.076, 6.832], [2.251, 7.858, 2.449], [10.098, 8.192, 5.036], [0.921, 8.991, 6.672]], "Ge": [[3.585, 9.226, 4.317], [2.444, 3.351, 3.994], [9.363, 1.443, 1.698], [8.335, 7.668, 2.918], [6.115, 10.162, 2.776]], "O": [[2.647, 6.542, 2.462], [0.012, 9.064, 5.653], [4.755, 5.523, 5.841], [7.05, 8.783, 3.285], [2.048, 10.83, 1.107], [10.752, 2.344, 5.665], [0.584, 6.032, 8.859], [8.112, 5.802, 7.386], [10.506, 6.109, 2.462], [3.359, 10.583, 5.354], [7.65, 1.823, 2.023], [9.745, 3.846, 3.606], [6.551, 10.44, 1.131], [7.738, 6.011, 3.178], [4.451, 9.675, 2.879], [0.817, 2.608, 7.814], [9.021, 7.53, 1.284], [0.666, 3.877, 1.631], [5.132, 5.843, 2.908], [6.018, 1.789, 7.784], [6.881, 7.186, 5.615], [6.604, 4.755, 1.064], [10.253, 4.262, 6.968], [3.355, 3.932, 2.589], [1.5, 10.146, 7.13], [0.059, 0.97, 9.697], [8.227, 3.172, 7.996], [2.054, 1.838, 3.264], [4.022, 5.209, 0.571], [9.317, 9.813, 9.366], [8.189, 2.128, 4.718], [9.57, 7.082, 5.667], [4.618, 1.611, 1.543], [6.206, 0.704, 3.803], [3.288, 3.395, 5.485], [2.133, 8.54, 3.641], [6.665, 9.808, 8.817], [3.108, 1.261, 7.436], [9.607, 10.934, 0.814], [5.626, 5.891, 9.724], [2.231, 5.47, 6.797], [9.673, 2.843, 0.716], [3.113, 6.704, 8.938], [4.841, 0.348, 9.906], [9.669, 8.456, 3.77], [7.632, 1.456, 9.877], [10.684, 6.256, 0.113], [5.365, 3.195, 10.317], [0.482, 3.526, 10.246], [8.346, 8.594, 7.31], [4.406, 8.025, 5.24], [5.32, 7.344, 7.639], [8.304, 0.45, 7.546], [0.589, 9.515, 10.694], [6.438, 3.592, 3.453], [1.936, 8.411, 1.259], [10.166, 1.317, 3.241], [4.054, 4.03, 7.921], [9.423, 5.099, 9.432], [1.203, 4.603, 4.091], [2.497, 2.079, 10.05], [4.116, 9.85, 7.811], [4.765, 8.475, 9.925], [1.328, 7.818, 7.2]], "Si": [[6.537, 5.048, 2.681], [8.212, 7.17, 6.543], [3.017, 10.69, 6.942], [1.822, 6.511, 7.975], [5.439, 4.734, 10.841], [7.033, 2.083, 3.574], [0.054, 4.659, 2.963], [9.753, 2.414, 4.397], [8.161, 9.904, 8.236], [10.35, 10.562, 10.335], [3.585, 4.624, 6.513], [1.001, 2.242, 9.375], [5.085, 9.858, 9.115], [7.55, 1.73, 8.272], [8.995, 4.579, 7.952], [4.683, 7.065, 9.096], [3.755, 5.445, 2.143], [5.333, 7.02, 6.059]], "Zr": [[2.751, 1.71, 1.366], [6.195, 1.253, 0.299], [4.296, 2.236, 8.657]]}}, "run_times": ["melt and quench on the learned potential PET-MAD-S 1.6 (with VASP's single points, to correct its pressure), 6 runs (98 to 101 atoms): 6,378 to 16,834 s each on 4 vCPUs (AMD EPYC, Intel Xeon).", "r²SCAN+rVV10 relaxation in VASP, 6 runs (98 to 101 atoms): 401 to 1,385 s each on 16 vCPUs (AMD EPYC, Intel Xeon).", "r²SCAN response to a field in VASP, 4 runs (98 atoms): 1,730 to 3,724 s each on 16 vCPUs (AMD EPYC).", "r²SCAN response to a field in VASP (again, by damped steps, as the Born charges had missed their sum rule) (98 atoms): 2,982 s on 16 vCPUs (AMD EPYC).", "r²SCAN+rVV10 force constants in VASP, 4 runs (98 atoms): 1,242 to 1,732 s each on 16 vCPUs (AMD EPYC).", "r²SCAN+rVV10 elastic constants in VASP, 6 runs (98 to 101 atoms): 1,840 to 3,839 s each on 16 vCPUs (AMD EPYC, Intel Xeon).", "HSE06 levels in VASP, 4 runs (98 atoms): 141 to 267 s each on 16 vCPUs (AMD EPYC, Intel Xeon).", "r²SCAN optical spectrum in VASP, 4 runs (98 atoms): 717 to 821 s each on 16 vCPUs (AMD EPYC)."]}